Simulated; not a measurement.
{"material": "AlN with Lu on 8.33% of the cation sites, as a (0001) film at +3% biaxial strain", "series": ["AlN with 4 X on cation sites, in a cell of 48 formula units, as a film at +3% strain: the element X changes", "AlN with 4 Lu on cation sites, in a cell of 48 formula units, as a film: the strain changes", "AlN with n Lu on cation sites, in a cell of 48 formula units, as a film at +3% strain: the number n changes"], "method": "Plane-wave PAW DFT in our DFT code, with static nuclei, in a neutral periodic cell of 48 formula units, Al44Lu4N48. Structures were searched with the learned potential PET-MAD, which also proposed the steps, and relaxed on r²SCAN+rVV10's forces at the k-point (¼, ¼, ¼). Values in r²SCAN, PBEsol and LDA are each relaxed again in that functional, on its own lattice, and HSE06's are single points on the r²SCAN+rVV10 structures. Energies, gaps and charges are taken on four k-points that include Γ, after a search for lower electronic states, which also tries spin in the main method, and in the others if the gap is narrow. A gap is between the last filled and the first empty level there, a defect's included. The smooth cutoff is centred at 570 eV, or 510 eV in HSE06. The film is a bulk cell with no surfaces, whose plane is held at this strain from the same composition's stress-free wurtzite phase (positive is tensile). Its height is free. The cations are in one fixed quasi-random arrangement. Coordinations are Hoppe's effective ones, with their weighted bond lengths. The layered structure is the wurtzite's own cell, relaxed with each column's mean buckling held at zero, so it needn't be a minimum. Two cells' levels are lined up by the mean electrostatic potential at their N atoms. There is no vibrational, surface or interface energy.", "known_errors": ["The checks against measurements give mean differences, for r²SCAN+rVV10 unless another method is named. Our marks were set beforehand. A value's is in brackets, and changes between compositions or stresses have to be within 50% of their size, with 80% going the right way.", "The lattice constant a, against AlScN and GaScN films: 0.8% off on 13 values (mark 1%); the changes are 31% off; 9 of 9 go the right way. This met our marks.", "The ratio c/a, against AlScN, AlBN, GaScN and ZnMgO films: 0.9% off on 20 values (mark 1.5%); the changes are 33% off; 12 of 12 go the right way. This met our marks.", "The HSE06 gap, against AlScN, AlBN, AlYN and ZnMgO films: 12% off on 13 values (mark 10%); the changes are 39% off; 7 of 8 go the right way. This missed our marks.", "The dopant's share past which rock salt is lower than wurtzite, against where it first appears in films: 33% off on 4 values (mark 25%). This missed our marks. It's 49% against 35 to 40% in AlScN, 37% against 58% in ZnMgO, and 19% against 30% in AlCrN.", "Other dopants weren't checked, nor the effects of vacancies or strain.", "VASP's r²SCAN+rVV10 differs by 1% on 7 energies (of 339 meV per formula unit on average).", "In undoped crystals, on 33 energies (of 350 meV per formula unit on average), the differences from the RPA are 3% for r²SCAN+rVV10, 5% for r²SCAN, 9% for PBEsol, 6% for LDA and 4% for HSE06.", "A doped cell's stress-free phases are searched twice, the second time harder. So a lower form may remain.", "Another quasi-random arrangement of the dopants changed 36 energies between phases by 5% on average, and 27 meV per formula unit at most."], "energy_over_the_wurtzite_phase_meV_per_formula_unit": {"layered hexagonal (held flat)": {"r²SCAN+rVV10": 195.5, "r²SCAN": 204.1, "PBEsol": 162.6, "LDA": 160.9, "HSE06": 200.2, "methods_agree_on_the_sign": "yes"}}, "lowest_of_these": {"r²SCAN+rVV10": "wurtzite", "r²SCAN": "wurtzite", "PBEsol": "wurtzite", "LDA": "wurtzite", "HSE06": "wurtzite"}, "changes": {"from": "AlN with Lu on 8.33% of the cation sites, as a (0001) film at 0% biaxial strain", "the layered hexagonal (held flat) phase's energy over the wurtzite phase's, in meV per formula unit": {"r²SCAN+rVV10": -206.5, "r²SCAN": -203.1, "PBEsol": -199.4, "LDA": -208.0, "HSE06": -202.9, "methods_agree_on_the_sign": "yes"}, "the wurtzite phase's gap, in eV": {"r²SCAN+rVV10": -0.49, "r²SCAN": -0.48, "PBEsol": -0.49, "LDA": -0.48, "HSE06": -0.53, "methods_agree_on_the_sign": "yes"}, "the wurtzite phase's last filled and first empty levels, in eV": {"HSE06": [0.29, -0.24]}}, "phases": {"wurtzite": {"search": "PET-MAD relaxed 17 starts, of which 17 kept this phase, and r²SCAN+rVV10 refined 1.", "r²SCAN+rVV10": {"a_A": 3.251, "c_A": 4.895, "c_over_a": 1.506, "mean_u": 0.3946, "least_and_most_buckling_of_a_column_A": [0.37, 0.56], "volume_per_cation_site_A3": 22.4, "by_element": {"Al": {"coordination": 4.0, "bond_A": 1.923, "bader_charge_e": 2.49}, "Lu": {"coordination": 4.2, "bond_A": 2.178, "bader_charge_e": 1.96}, "N": {"coordination": 3.9, "bond_A": 1.932, "bader_charge_e": -2.45}}, "mean_stress_in_the_plane_GPa": 11.3}, "r²SCAN": {"a_A": 3.255, "c_A": 4.906}, "PBEsol": {"a_A": 3.26, "c_A": 4.89}, "LDA": {"a_A": 3.234, "c_A": 4.849}, "gap_eV": {"r²SCAN+rVV10": 3.92, "r²SCAN": 3.94, "PBEsol": 3.22, "LDA": 3.49, "HSE06": 4.65}}, "layered hexagonal (held flat)": {"r²SCAN+rVV10": {"a_A": 3.251, "c_A": 4.326, "c_over_a": 1.33, "mean_u": 0.5, "least_and_most_buckling_of_a_column_A": [0.0, 0.0], "volume_per_cation_site_A3": 19.8, "by_element": {"Al": {"coordination": 4.1, "bond_A": 1.903, "bader_charge_e": 2.52}, "Lu": {"coordination": 4.7, "bond_A": 2.134, "bader_charge_e": 1.91}, "N": {"coordination": 4.0, "bond_A": 1.913, "bader_charge_e": -2.47}}, "mean_stress_in_the_plane_GPa": -13.1}, "r²SCAN": {"a_A": 3.255, "c_A": 4.336}, "PBEsol": {"a_A": 3.26, "c_A": 4.325}, "LDA": {"a_A": 3.234, "c_A": 4.28}, "gap_eV": {"r²SCAN+rVV10": 3.41, "r²SCAN": 3.45, "PBEsol": 2.89, "LDA": 2.85, "HSE06": 4.19}, "last_filled_and_first_empty_levels'_shifts_from_the_wurtzite_phase_eV": {"HSE06": [1.07, 0.61]}}}, "r²SCAN+rVV10_structure_of_the_wurtzite_phase": {"cell_A": [[9.753, 0.0, 0.0], [0.0, 11.262, 0.0], [0.0, 0.0, 9.79]], "fractional_positions": {"Al": "0.9990 0.0024 0.0002; 0.1649 0.2501 0.9991; 0.0008 0.1662 0.2516; 0.1560 0.4137 0.2467; 0.9941 0.9993 0.5022; 0.1605 0.2521 0.5017; 0.9997 0.1671 0.7502; 0.1624 0.4191 0.7545; 0.9984 0.5008 0.0003; 0.1643 0.7495 0.0004; 0.0029 0.6675 0.2517; 0.1574 0.9152 0.2462; 0.9936 0.4978 0.5021; 0.1592 0.7541 0.5022; 0.0004 0.6660 0.7501; 0.1635 0.9170 0.7563; 0.3322 0.0004 0.0043; 0.5007 0.2468 0.0045; 0.3300 0.1730 0.2476; 0.5081 0.4072 0.2512; 0.5060 0.2437 0.4977; 0.3316 0.1612 0.7545; 0.3319 0.5010 0.0091; 0.4946 0.7535 0.9949; 0.3287 0.6801 0.2486; 0.5037 0.9190 0.2469; 0.5059 0.7536 0.5064; 0.3271 0.6704 0.7527; 0.5005 0.9179 0.7547; 0.6688 0.0002 0.0000; 0.8346 0.2485 0.0008; 0.6702 0.1633 0.2502; 0.8360 0.4102 0.2513; 0.6740 0.9972 0.5014; 0.8335 0.2483 0.5006; 0.6687 0.1601 0.7508; 0.8389 0.4159 0.7522; 0.6692 0.4933 0.0008; 0.8411 0.7541 0.9981; 0.8386 0.9204 0.2509; 0.6787 0.5001 0.5038; 0.8349 0.7508 0.5048; 0.6724 0.6698 0.7543; 0.8356 0.9174 0.7517", "Lu": "0.3317 0.9992 0.4860; 0.4993 0.4141 0.7404; 0.3283 0.5039 0.4762; 0.6672 0.6676 0.2370", "N": "0.9994 0.0047 0.1934; 0.1634 0.2504 0.1922; 0.9986 0.1638 0.4476; 0.1410 0.4082 0.4381; 0.0001 0.0014 0.6979; 0.1671 0.2509 0.6988; 0.9999 0.1672 0.9444; 0.1662 0.4175 0.9513; 0.9958 0.5017 0.1939; 0.1630 0.7502 0.1932; 0.9983 0.6634 0.4482; 0.1418 0.9100 0.4384; 0.9997 0.4995 0.6977; 0.1629 0.7539 0.6980; 0.0009 0.6656 0.9438; 0.1651 0.9169 0.9518; 0.3305 0.0026 0.2062; 0.5017 0.2440 0.1979; 0.3306 0.1885 0.4395; 0.5228 0.4079 0.4522; 0.3300 0.9961 0.7091; 0.5000 0.2258 0.6909; 0.3325 0.1666 0.9504; 0.4970 0.4150 0.9621; 0.3331 0.5015 0.2121; 0.4819 0.7621 0.1853; 0.3329 0.6949 0.4420; 0.5232 0.9099 0.4400; 0.3136 0.5106 0.6981; 0.5003 0.7504 0.7037; 0.3304 0.6664 0.9481; 0.5003 0.9202 0.9485; 0.6703 0.9994 0.1935; 0.8361 0.2462 0.1961; 0.6712 0.1614 0.4447; 0.8346 0.4134 0.4460; 0.6695 0.9959 0.6974; 0.8325 0.2492 0.6962; 0.6676 0.1664 0.9465; 0.8356 0.4138 0.9459; 0.6707 0.4796 0.1924; 0.8543 0.7614 0.1906; 0.6689 0.6657 0.4595; 0.8346 0.9152 0.4467; 0.6872 0.5089 0.6979; 0.8368 0.7530 0.7003; 0.6683 0.6668 0.9563; 0.8347 0.9188 0.9449"}}, "run_times": ["one phase's search with PET-MAD, and its r²SCAN+rVV10 relaxations in our DFT code (96 atoms): 211 s on 4 vCPUs (AMD EPYC).", "one phase's search with PET-MAD, and its r²SCAN+rVV10 relaxations in our DFT code (96 atoms): 113 s on 8 vCPUs (AMD EPYC).", "one phase's r²SCAN+rVV10 relaxations in our DFT code as a clamped film, with starts and steps from PET-MAD (96 atoms): 117 s on 8 vCPUs (AMD EPYC).", "one route's r²SCAN+rVV10 relaxations and elastic bands in our DFT code, with starts and steps from PET-MAD (96 atoms): 943 s on 8 vCPUs (Intel Xeon).", "r²SCAN+rVV10 single points in our DFT code, with a search for lower electronic states and Bader charges (96 atoms): 877 s on 8 vCPUs (Intel Xeon).", "the phases, bands and saddle relaxed again in r²SCAN, in our DFT code, with steps from PET-MAD (96 atoms): 700 s on 8 vCPUs (Intel Xeon).", "r²SCAN single points in our DFT code, with a search for lower electronic states (96 atoms): 100 s on 8 vCPUs (AMD EPYC).", "the phases, bands and saddle relaxed again in PBEsol, in our DFT code, with steps from PET-MAD (96 atoms): 1,220 s on 8 vCPUs (Intel Xeon).", "PBEsol single points in our DFT code, with a search for lower electronic states (96 atoms): 83 s on 8 vCPUs (Intel Xeon).", "the phases, bands and saddle relaxed again in LDA, in our DFT code, with steps from PET-MAD (96 atoms): 513 s on 8 vCPUs (Intel Xeon).", "LDA single points in our DFT code, with a search for lower electronic states (96 atoms): 58 s on 8 vCPUs (Intel Xeon).", "HSE06 single points in our DFT code, with a search for lower electronic states (96 atoms): 818 s on 16 vCPUs (Intel Xeon)."]}